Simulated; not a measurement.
{"formula": "Y8S11", "space_group": "Cmcm", "property": "electric field gradients and quadrupole couplings", "method": {"name": "r²SCAN", "program": "dft", "known_error": "In our tests on 74 crystals, 83 quadrupole couplings of various elements lay typically 10% from the measured ones, and within 25% four times in five, though small ones can be far off."}, "notes": ["The gradients are for atoms at rest. Vzz is the tensor's principal value of largest size. A coupling is the size of eQVzz/h, for the isotope's tabulated quadrupole moment Q (Stone, IAEA, INDC(NDS)-0833, 2021). A site's number counts its element's sites in the structure's order."], "caution": "Some of these results are doubtful; see the notes after them.", "values": {"sites": {"Y1": {"Vzz_1e21_V_per_m2": -3.04, "asymmetry": 0.02}, "Y2": {"Vzz_1e21_V_per_m2": 8.17, "asymmetry": 0.71}, "Y3": {"Vzz_1e21_V_per_m2": -0.54, "asymmetry": 0.88}, "Y4": {"Vzz_1e21_V_per_m2": 1.34, "asymmetry": 0.8}, "Y5": {"Vzz_1e21_V_per_m2": 5.2, "asymmetry": 0.88}, "S1": {"Vzz_1e21_V_per_m2": -1.59, "asymmetry": 0.99, "isotope": "33S", "quadrupole_coupling_size_MHz": 2.67, "highest_NQR_line_MHz": 1.54}, "S2": {"Vzz_1e21_V_per_m2": 1.65, "asymmetry": 0.97, "isotope": "33S", "quadrupole_coupling_size_MHz": 2.77, "highest_NQR_line_MHz": 1.59}, "S3": {"Vzz_1e21_V_per_m2": -2.61, "asymmetry": 0.0, "Vzz_axis": "at 73° to its shortest bond (to Y)", "isotope": "33S", "quadrupole_coupling_size_MHz": 4.38, "highest_NQR_line_MHz": 2.19}, "S4": {"Vzz_1e21_V_per_m2": -2.21, "asymmetry": 0.08, "Vzz_axis": "at 63° to its shortest bond (to Y)", "isotope": "33S", "quadrupole_coupling_size_MHz": 3.7, "highest_NQR_line_MHz": 1.85}, "S5": {"Vzz_1e21_V_per_m2": -1.38, "asymmetry": 0.09, "Vzz_axis": "towards a neighbouring Y", "isotope": "33S", "quadrupole_coupling_size_MHz": 2.32, "highest_NQR_line_MHz": 1.16}, "S6": {"Vzz_1e21_V_per_m2": 0.59, "asymmetry": 0.26, "Vzz_axis": "at 53° to its shortest bond (to Y)", "isotope": "33S", "quadrupole_coupling_size_MHz": 0.986, "highest_NQR_line_MHz": 0.499}}}, "structure": {"cell": {"a": 3.809, "b": 12.891, "c": 35.456}, "sites": [["Y", "4a", 0, 0, 0], ["Y", "4c", 0, 0.4897, 0.25], ["Y", "8f", 0, 0.0194, 0.6328], ["Y", "8f", 0, 0.2394, 0.1829], ["Y", "8f", 0, 0.2577, 0.558], ["S", "4c", 0, 0.1417, 0.25], ["S", "8f", 0, 0.0903, 0.0685], ["S", "8f", 0, 0.1155, 0.7033], ["S", "8f", 0, 0.3349, 0.1117], ["S", "8f", 0, 0.3534, 0.0162], ["S", "8f", 0, 0.3976, 0.663]], "relaxed_in": "r²SCAN", "starting_structure": "a guess, made by putting other elements into another crystal's structure, and relaxing or resizing it with learned potentials"}, "ground_state": {"method": "r²SCAN", "program": "dft", "energy_above_hull_meV_per_atom": 4, "magnetic_order": "none"}, "notes_on_the_results": {"notes": ["By Löwdin's projections, S2's p orbital along the axis of Vzz holds 1.59 electrons, and the two across it 1.63 each on average; S3's p orbital along the axis of Vzz holds 1.65 electrons, and the two across it 1.59 each on average; S4's p orbital along the axis of Vzz holds 1.65 electrons, and the two across it 1.60 each on average. These counts move charge from anions to cations, so they compare only between sites with like neighbours, and to about 0.03 electron. In our tests an imbalance of under 0.2 electron followed the gradient poorly.", "At Y1, Y2, Y3, Y4 and Y5, a coarser mesh of k-points may change the gradient by up to a quarter, or by 0.04 × 10²¹ V/m² where it is small.", "Where the asymmetry is near 1, Vzz's sign and axis say little.", "The remaining notes are on the crystal's structure and ground state.", "The ground state's Fermi level lies about 1.3 eV above a gap of about 1.3 eV, with 4 electrons between them for every 38 atoms."]}, "run_times": {"this_property": ["r²SCAN single point with electric field gradients, 2 runs (38 atoms): 50 s (96 k-points) and 1.9 min (150 k-points) on 16 vCPUs (Intel Xeon).", "r²SCAN single point (38 atoms, 108 k-points): 83 s on 16 vCPUs (Intel Xeon).", "Together these used 66 vCPU-minutes."]}}